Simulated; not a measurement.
{"formula": "CaRh4Ga2Si", "space_group": "R-3m", "property": "Bader charges", "method": {"name": "r²SCAN, with Bader's analysis of the density", "program": "our DFT code", "known_error": "In our tests on over 100 crystals, our DFT code's and VASP's mean charges of an element differed by 0.01 e in the median, and by about 0.3 e at most, in perchlorates, where our DFT code's match a calculation with all the electrons."}, "notes": ["Sites are numbered by element in the order of the structure's list, and are given only where an element's atoms differ by 0.05 e or more.", "A Bader charge is not an oxidation state: in a salt it's usually smaller, and in an alloy it also counts how the atoms share the space.", "Our own script averages the atoms' charges, and gives any maximum of the density on a bond between two like atoms of a non-metal or metalloid to those atoms.", "Electrons between the atoms, as in an electride, count as an atom's unless the density has a maximum there."], "structure": {"cell": {"a": 4.254, "c": 23.546}, "sites": [["Ca", "3a", 0, 0, 0], ["Rh", "6c", 0, 0, 0.1341], ["Rh", "6c", 0, 0, 0.4023], ["Ga", "6c", 0, 0, 0.2458], ["Si", "3b", 0, 0, 0.5]], "relaxed_in": "r²SCAN", "starting_structure": "a calculated one from the Alexandria database"}, "values": {"mean_charges_e": {"Ca": 1.33, "Rh": -0.82, "Ga": 0.41, "Si": 1.13}, "charges_of_unlike_sites_e": {"Rh1": -0.58, "Rh2": -1.06}, "mean_basin_volumes_Å3": {"Ca": 12.4, "Rh": 18.5, "Ga": 13.6, "Si": 9.2}}, "ground_state": {"method": "r²SCAN", "program": "our DFT code", "energy_above_hull_meV_per_atom": 105, "magnetic_order": "none"}, "run_times": {"this_property": ["Our DFT code, r²SCAN single point with Bader charges (8 atoms, 864 k-points): 33 s on 4 vCPUs (Intel Xeon)."]}}